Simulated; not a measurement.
{"formula": "CaAgAs", "space_group": "P-62m", "property": "shifts of the vibrations at Γ with pressure", "method": {"name": "harmonic modes at Γ, from force constants by perturbation theory in r²SCAN, in cells with 2% less and more volume, with the shape and atoms relaxed", "program": "The DFT code, with our own scripts for the modes and their slopes", "known_error": "In our only test on a metal, Sb, the slope was nearly twice the measured one, while in 14 insulators without moments, half of 62 measured slopes, all under 10 cm⁻¹ per GPa, were met within 0.4."}, "notes": ["A Grüneisen parameter is −d ln ν/d ln V, and a slope is that times the frequency over the bulk modulus, both at zero pressure and 0 K.", "In our tests, two codes' Grüneisen parameters differed by up to 0.15 for lines above 170 cm⁻¹, and mostly by up to 0.4 for those from 90 to 150, and none under 90 was compared. For a line near 90 cm⁻¹ that pressure softens fast, they were −5.9 and −4.4.", "In our tests on 20 non-magnetic metals in r²SCAN, 1.5 times the k-points along each axis changed the highest line's Grüneisen parameter by 3% or less in 18, and by 10 and 14% in the other two.", "The k-points can move a metal's low modes far: in our tests a denser mesh raised one by half in one metal, and made a large imaginary one real in another."], "caution": "Some of these results are doubtful; see the notes after them.", "structure": {"cell": {"a": 7.205, "c": 4.28}, "sites": [["Ca", "3f", 0.413, 0, 0], ["Ag", "3g", 0.7498, 0, 0.5], ["As", "1a", 0, 0, 0], ["As", "2d", "1/3", "2/3", 0.5]], "relaxed_in": "r²SCAN", "starting_structure": "a measured one from the Crystallography Open Database"}, "values": {"highest_mode_slope_cm-1_per_GPa": 4.5, "highest_mode_gruneisen_parameter": 1.25, "least_gruneisen_parameter_of_modes_from_50_cm-1": 1.1, "modes": [{"frequency_cm-1": 72, "symmetry": "E″", "allowed_in": "Raman", "gruneisen_parameter": 2.4, "slope_cm-1_per_GPa": 2.6, "kinetic_energy_and_motion": "Ag 100%"}, {"frequency_cm-1": 72, "symmetry": "E′", "allowed_in": "Raman and infrared", "gruneisen_parameter": 2.5, "slope_cm-1_per_GPa": 2.7, "kinetic_energy_and_motion": "Ag 89%"}, {"frequency_cm-1": 80, "symmetry": "A2′", "allowed_in": "neither Raman nor infrared", "gruneisen_parameter": 2.3, "slope_cm-1_per_GPa": 2.7, "kinetic_energy_and_motion": "Ag 99%"}, {"frequency_cm-1": 84, "symmetry": "A2″", "allowed_in": "infrared", "gruneisen_parameter": 1.6, "slope_cm-1_per_GPa": 2.1, "kinetic_energy_and_motion": "As 45%, Ag 43%"}, {"frequency_cm-1": 104, "symmetry": "A1′", "allowed_in": "Raman", "gruneisen_parameter": 2.7, "slope_cm-1_per_GPa": 4.2, "kinetic_energy_and_motion": "Ag 91%; stretches Ag–As"}, {"frequency_cm-1": 115, "symmetry": "E′", "allowed_in": "Raman and infrared", "gruneisen_parameter": 2.6, "slope_cm-1_per_GPa": 4.4, "kinetic_energy_and_motion": "Ag 49%, As 25%, Ca 25%; stretches Ag–As"}, {"frequency_cm-1": 128, "symmetry": "A1″", "allowed_in": "neither Raman nor infrared", "gruneisen_parameter": 1.8, "slope_cm-1_per_GPa": 3.4, "kinetic_energy_and_motion": "As 100%"}, {"frequency_cm-1": 138, "symmetry": "A2″", "allowed_in": "infrared", "gruneisen_parameter": 2.9, "slope_cm-1_per_GPa": 6.0, "kinetic_energy_and_motion": "As 91%; stretches Ag–As"}, {"frequency_cm-1": 140, "symmetry": "E′", "allowed_in": "Raman and infrared", "gruneisen_parameter": 1.1, "slope_cm-1_per_GPa": 2.3, "kinetic_energy_and_motion": "As 81%, Ca 17%; stretches Ag–As"}, {"frequency_cm-1": 164, "symmetry": "E″", "allowed_in": "Raman", "gruneisen_parameter": 2.2, "slope_cm-1_per_GPa": 5.3, "kinetic_energy_and_motion": "Ca 100%"}, {"frequency_cm-1": 173, "symmetry": "A1′", "allowed_in": "Raman", "gruneisen_parameter": 1.52, "slope_cm-1_per_GPa": 4.0, "kinetic_energy_and_motion": "Ca 91%"}, {"frequency_cm-1": 173, "symmetry": "E′", "allowed_in": "Raman and infrared", "gruneisen_parameter": 1.79, "slope_cm-1_per_GPa": 4.7, "kinetic_energy_and_motion": "As 86%; stretches Ag–As"}, {"frequency_cm-1": 181, "symmetry": "E′", "allowed_in": "Raman and infrared", "gruneisen_parameter": 1.98, "slope_cm-1_per_GPa": 5.4, "kinetic_energy_and_motion": "Ca 54%, As 45%"}, {"frequency_cm-1": 198, "symmetry": "A2″", "allowed_in": "infrared", "gruneisen_parameter": 2.11, "slope_cm-1_per_GPa": 6.3, "kinetic_energy_and_motion": "Ca 68%, As 31%"}, {"frequency_cm-1": 207, "symmetry": "E′", "allowed_in": "Raman and infrared", "gruneisen_parameter": 1.77, "slope_cm-1_per_GPa": 5.5, "kinetic_energy_and_motion": "Ca 81%, As 18%"}, {"frequency_cm-1": 238, "symmetry": "A2′", "allowed_in": "neither Raman nor infrared", "gruneisen_parameter": 1.25, "slope_cm-1_per_GPa": 4.5, "kinetic_energy_and_motion": "Ca 99%"}], "bulk_modulus_GPa": 67, "percent_change_of_axes_for_1_percent_of_volume": {"a": 0.35, "c": 0.3}}, "ground_state": {"method": "r²SCAN", "program": "dft", "energy_above_hull_meV_per_atom": 0, "magnetic_order": "none"}, "notes_on_the_results": {"notes": ["If it's really a metal, free electrons largely hide the infrared lines.", "A separate calculation of its harmonic spectrum, by frozen waves, found no imaginary mode at its own wavevectors.", "The remaining notes are on the crystal's structure and ground state.", "The ground state's bands, in r²SCAN, touch or overlap only slightly, and that functional can close a real gap."]}, "run_times": {"this_property": ["r²SCAN relaxation in a fixed cell, 5 runs (9 atoms, 225 k-points): from 17 s (1 step) to 32 s (4 steps) on 4 vCPUs (AMD EPYC), summing to 2.0 min.", "r²SCAN DFPT Γ-point phonons with their ground state, 3 runs (9 atoms, 588 k-points): 11 to 14 min each on 16 vCPUs (AMD EPYC), summing to 37 min.", "Together these used 10 vCPU-hours."]}}